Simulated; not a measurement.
{"formula": "FePd2Au", "space_group": "P4/mmm", "property": "magnetic moments under pressure", "method": {"name": "r²SCAN, from cells of slightly less and more volume with the shape and atoms relaxed, at 0 K", "program": "dft", "known_error": "In our tests of r²SCAN on three strongly magnetic metals, the net moment's fall with pressure was within 12% of the measured one in two of them, but three times too small in YFe₂, and in 29 crystals whose d ln m/d ln V was 1 or more, another meta-GGA found no magnetic order in half, and typically differed by a factor of two in the rest."}, "notes": ["The values leave out spin–orbit coupling.", "The remaining notes are on the crystal's structure and ground state.", "r²SCAN puts the magnetic metals Cr, Fe and Co too low in energy beside many of their compounds, so one that has been made can seem unstable, most of all where that element is among its competing phases.", "r²SCAN can give a metal moments that are too large, or that the real one lacks, and can choose the wrong order."], "structure": {"cell": {"a": 3.984, "c": 3.791}, "sites": [["Fe", "1a", 0, 0, 0], ["Pd", "2e", 0, 0.5, 0.5], ["Au", "1c", 0.5, 0.5, 0]], "relaxed_in": "r²SCAN", "starting_structure": "a calculated one from the Alexandria database"}, "values": {"log_moment_slope_with_log_volume": 0.2, "hydrostatic_bulk_modulus_GPa": 175}, "ground_state": {"method": "r²SCAN", "program": "dft", "energy_above_hull_meV_per_atom": 23, "magnetic_order": "antiferromagnetic"}, "notes_on_the_results": {"notes": ["With 2% less and more volume (steps of 0.02 in ln V), and the shape and atoms relaxed, in the same magnetic order, the pressure changes by +3.70 and −3.32 GPa, which is a bulk modulus of 175 GPa. Each 1% of volume changes a by 0.38% and c by 0.24%.", "The integral of the spin density's size, which is 1.00 μB per atom, changes by −0.42% when squeezed and by +0.39% when stretched, so d ln m/d ln V is 0.20.", "The remaining notes are on the crystal's structure and ground state.", "The crystal lies 23 meV per atom above another structure of this formula, one from OQMD in space group P4/mmm too but with its atoms arranged differently."]}, "run_times": {"this_property": ["r²SCAN relaxation in a fixed cell, 6 runs (8 atoms, 770 k-points, spin-polarised, 1 step): 13 to 26 s each on 16 vCPUs, summing to 2.0 min."]}}